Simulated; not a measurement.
{"formula": "RbPuMo2O8", "space_group": "P-3m1", "property": "relaxed structure and formation energy", "method": {"name": "r²SCAN+U (U = 1 eV on Pu and 2.7 eV on Mo)", "program": "dft", "known_error": "On 18 oxides and halides of Np and Pu in our tests, each left out of the fit of its elements' energies, it missed measured formation enthalpies by 0.04 eV per atom on average, but, partly against estimated enthalpies, it put some halides 0.05 to 0.27 too low."}, "notes": ["A learned potential took the relaxation's first steps, and DFT finished it. No distortion of lower symmetry was looked for, except any that an order of spins or orbitals brings, so the crystal may be unstable against one.", "The values with spin–orbit coupling rest on a further run, with no atom moved and the spins started along c. All the others leave it out.", "The hull is built from a list of measured and predicted phases of these elements, in the same method. Most of those were relaxed by a learned potential and then loosely by DFT, which in a few left the potential's cell as it was.", "The energies of the metals with a U, and of O₂, F₂ and Cl₂, each have a shift that is fitted to measured formation enthalpies.", "The density takes Pu's mass number as 244.", "A label such as O1 counts that element's sites, in the structure's order.", "The formation energy is relative to bcc Rb, Pu's fitted energy, Mo's fitted energy and O₂'s fitted energy.", "Our list of phases has no other structure of this formula, so none was compared.", "The moments on plutonium are the spins alone, without the orbital moment, which opposes the spin and is usually as large or larger. The real moments on plutonium, and their order, may be quite different, or they may vanish. With five 5f electrons plutonium's real moment is about 1 μB at most, and with six it is zero, so a larger spin here doesn't mean a larger real moment.", "Plutonium has no stable isotope, so this crystal is radioactive.", "The formation energy isn't corrected for spin–orbit coupling.", "In our tests on NpO₂ and PuO₂, the gap in r²SCAN+U was 0.9 to 1.4 eV too narrow (against the measured gaps in McCleskey et al., J. Appl. Phys. 113, 013515, 2013).", "With spin–orbit coupling a gap in r²SCAN+U is usually too narrow, so it needn't be nearer the real one than the gap without.", "r²SCAN+U can choose the wrong magnetic order, or give one to a crystal that really has none."], "caution": "Some of these results are doubtful; see the notes after them.", "structure": {"cell": {"a": 6, "c": 7.902}, "sites": [["Rb", "1a", 0, 0, 0], ["Pu", "1b", 0, 0, 0.5], ["Mo", "2d", "1/3", "2/3", 0.2341], ["O", "2d", "1/3", "2/3", 0.0161], ["O", "6i", 0.1712, 0.8288, 0.3085]], "relaxed_in": "r²SCAN+U (U = 1 eV on Pu and 2.7 eV on Mo)", "before_relaxation": {"source": "a calculated one from the Alexandria database", "space_group": "P-3m1", "cell": {"a": 6.093, "c": 8.005}, "sites": [["Rb", "1a", 0, 0, 0], ["Pu", "1b", 0, 0, 0.5], ["Mo", "2d", "1/3", "2/3", 0.2479], ["O", "2d", "1/3", "2/3", 0.0291], ["O", "6i", 0.1698, 0.8302, 0.3213]]}}, "values": {"formation_energy_eV_per_atom": -2.419, "energy_above_hull_meV_per_atom": 42, "band_gap_eV": 1.54, "gap_is_direct": false, "least_direct_gap_eV": 1.56, "density_g_per_cm3": 4.38, "volume_Å3_per_atom": 20.53, "magnetic_order": "ferromagnetic", "kind_of_order_is_decided_in_this_method": false, "net_moment_μB_per_formula_unit": 5.0, "band_gap_with_spin_orbit_eV": 1.16, "dimensions_of_bonding": 3, "is_polar": false, "nearest_neighbours_Å": {"Mo–O": 1.72, "Pu–O": 2.34, "Rb–O": 3.02}, "neighbours": {"Rb": "12 O (6 at 3.02 and 6 at 3.47 Å)", "Pu": "6 O at 2.34 Å [PuO₆ octahedron, angles 83 to 97°]", "Mo": "4 O (1 at 1.72 and 3 at 1.78 Å) [MoO₄ tetrahedron]", "O1": "1 Mo at 1.72 Å and 3 Rb at 3.47 Å", "O2": "1 Mo at 1.78 Å, 1 Pu at 2.34 Å and 1 Rb at 3.02 Å"}, "shortest_distances_of_other_pairs_Å": {"Rb–Mo": 3.93, "Rb–Pu": 3.95}, "lowest_mixture_of_other_formulas": [{"formula": "Rb2Mo3O10", "space_group": "C2/c", "share_of_atoms": 0.625, "formation_energy_eV_per_atom": -2.081, "structure_is_from": "the Materials Project"}, {"formula": "PuO2", "space_group": "Fm-3m", "share_of_atoms": 0.25, "formation_energy_eV_per_atom": -3.613, "structure_is_from": "the Materials Project"}, {"formula": "MoO2", "space_group": "P4_2/mnm", "share_of_atoms": 0.125, "formation_energy_eV_per_atom": -2.052, "structure_is_from": "the Materials Project"}], "energy_above_that_mixture_meV_per_atom": 42}, "notes_on_the_results": {"notes": ["Through its 6 O, Pu shares corners with 6 Mo. Through its 4 O, Mo shares corners with 3 Pu. That count leaves out Rb.", "The magnetic order is undecided, since the lowest states are too close to rank with confidence.", "An order of the f orbitals strains the crystal by up to 0.2%, which is averaged out in the structure that is given.", "Occupations of the f and d shells' natural orbitals, out of 1 for each spin, with U = 2.7 eV on Mo and 1 eV on Pu: Pu, majority 1.00, 0.98 × 3, 0.97, 0.07, 0.06 and minority 0.05 × 2, 0.04, 0.02 × 2, 0.01, 0.00; Mo, majority 0.41 × 3, 0.39 × 2 and minority 0.40 × 3, 0.38 × 2. These 5f orbitals are found without spin–orbit coupling, which would mix them, so the real states are combinations of them.", "The electrons with a U may settle in several states, and this is the lowest that a search found in this cell. The orbitals with a U have less symmetry than the starting structure, and the atoms were free to follow.", "The band gap is indirect, from M to Γ. Both edges of the gap belong to the majority spin. The least direct gap within one spin lies at Γ."]}, "run_times": {"relaxation_and_ground_state": ["The learned potential PET-OMat, first guess at the structure, which DFT may not use (12 atoms): 7 s on 4 vCPUs (Intel Xeon).", "r²SCAN+U single point, 11 runs (spin-polarised): from 25 s (12 atoms, 36 k-points, light settings) to 68 s (24 atoms, 18 k-points, light settings) on 4 vCPUs (Intel Xeon), summing to 6.9 min.", "r²SCAN+U single point, 4 runs (24 atoms, spin-polarised, light settings): from 31 s (25 k-points) to 53 s (24 k-points) on 16 vCPUs (Intel Xeon), summing to 2.8 min.", "r²SCAN+U search for the lowest filling of the orbitals, 3 runs (12 atoms, spin-polarised, light settings): from 33 s to 4.1 min (both of those: 16 k-points) on 4 vCPUs (Intel Xeon), summing to 8.1 min.", "r²SCAN+U relaxation (12 atoms, 36 k-points, spin-polarised, 6 steps): 1.7 min on 4 vCPUs (AMD EPYC).", "r²SCAN+U relaxation, 5 runs (spin-polarised): from 63 s (12 atoms, 144 k-points, 2 steps) to 2.2 min (24 atoms, 98 k-points, 2 steps) on 16 vCPUs (Intel Xeon), summing to 7.6 min.", "r²SCAN+U single point with band energies, 2 runs (12 atoms, 196 k-points, spin-polarised): 55 s (bands at 92 k-points) and 58 s (bands at 10 k-points) on 16 vCPUs (Intel Xeon).", "r²SCAN+U single point with band energies (12 atoms, 36 k-points, bands at 15 k-points, spin-polarised): 34 s on 4 vCPUs (Intel Xeon).", "r²SCAN+U+SOC single point with band energies, 2 runs (12 atoms, 36 k-points): 1.9 min (bands at 15 k-points) and 5.7 min (with a search for the band edges over many further k-points) on 16 vCPUs (Intel Xeon).", "Together these used 6.4 vCPU-hours."]}}